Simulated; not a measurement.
{"formula": "C10H13NOS", "space_group": "P-1", "property": "refractive index and optical absorption", "method": {"name": "r²SCAN+rVV10 by independent particles, moved to HSE06's gap, without excitons, local fields, phonons or spin–orbit coupling", "program": "dft", "known_error": "In our tests on three crystals of molecules or rare-gas atoms the refractive index was 6 to 9% too high, partly because their relaxed cells are denser than the measured ones."}, "notes": ["Local fields, which are strong in a molecule or a molecular ion, would lower the index most along its bonds, and can halve the birefringence, though they hardly changed a carbonate's.", "The onsets rest on HSE06's gap, which is too narrow in such crystals, and leave out excitons, which lower a real edge and so take back much of that error, or reverse it. In our two tests, that gap lay 0.3 and 0.4 eV above the measured edge of absorption.", "Coordinates of k are in the reciprocal axes of the conventional cell.", "The remaining notes are on the crystal's structure and ground state.", "In a crystal of molecules, the gap in r²SCAN+rVV10 was typically 35 to 45% narrower than by G₀W₀ in our tests."], "structure": {"cell": {"a": 5.792, "b": 7.112, "c": 11.946, "alpha": 87.86, "beta": 82.83, "gamma": 82.53}, "sites": [["C", "2i", 0.0322, 0.108, 0.2492], ["C", "2i", 0.0922, 0.7899, 0.5589], ["C", "2i", 0.1149, 0.2918, 0.4365], ["C", "2i", 0.1283, 0.8844, 0.6545], ["C", "2i", 0.2189, 0.4718, 0.8655], ["C", "2i", 0.2371, 0.1942, 0.2451], ["C", "2i", 0.2186, 0.3465, 0.7668], ["C", "2i", 0.2783, 0.2861, 0.3407], ["C", "2i", 0.2715, 0.7736, 0.4566], ["C", "2i", 0.4319, 0.7283, 0.8975], ["H", "2i", 0.0019, 0.9613, 0.8253], ["H", "2i", 0.0543, 0.5647, 0.8836], ["H", "2i", 0.0729, 0.2627, 0.7834], ["H", "2i", 0.1502, 0.3626, 0.5103], ["H", "2i", 0.1973, 0.733, 0.3829], ["H", "2i", 0.1948, 0.433, 0.6906], ["H", "2i", 0.2569, 0.3913, 0.942], ["H", "2i", 0.2855, 0.9528, 0.6537], ["H", "2i", 0.343, 0.9074, 0.437], ["H", "2i", 0.3647, 0.0677, 0.0933], ["H", "2i", 0.4193, 0.6659, 0.4702], ["H", "2i", 0.3825, 0.2508, 0.7528], ["H", "2i", 0.4359, 0.3518, 0.3409], ["O", "2i", 0.4053, 0.588, 0.8331], ["N", "2i", 0.3913, 0.1737, 0.1442], ["S", "2i", 0.2665, 0.7836, 0.02]], "relaxed_in": "r²SCAN+rVV10", "starting_structure": "a measured one from the Crystallography Open Database"}, "values": {"refractive_index_at_long_wavelengths": 1.8, "electronic_permittivity": 3.23, "refractive_index_at_589_nm": 1.86, "refractive_index_at_589_nm_by_polarisation": {"at 45° from b": 1.57, "another way at 45° from b": 1.84, "at 44° from c": 2.13}, "birefringence_at_long_wavelengths": 0.466, "birefringence_at_589_nm": 0.564, "abbe_number": 16, "onset_of_direct_absorption_at_1_per_μm_eV": 4.02, "onset_above_band_gap_eV": 0.08, "onset_of_direct_absorption_at_10_per_μm_eV": 4.02, "direct_absorption_at_589_nm_per_μm": 0, "efficiency_of_an_ideal_solar_cell_0.5_μm_thick_by_direct_absorption_percent": 0.0}, "ground_state": {"method": "r²SCAN+rVV10", "program": "dft", "energy_above_hull_meV_per_atom": 145, "magnetic_order": "none"}, "notes_on_the_results": {"notes": ["Every transition is moved up by 0.72 eV, which makes the least direct gap 4.02 eV, as in HSE06. The band gap in HSE06 is 3.94 eV, and without phonons nothing is absorbed between the two.", "The transition across r²SCAN+rVV10's least direct gap, at a point near k = (0.38, 0.25, −0.32), is allowed: its Kane energy 2|p|²/m is 2.18 eV, as a mean over polarisations.", "Some polarisation reaches 1 per μm at 4.02 eV, and at 4.40 eV all of them do, a spread of 0.37 eV. The first polarisation lies at 45° from c and the last at 37° from a, 89° apart.", "Up to 11 eV, the mean ε₂, smoothed by 0.1 eV, has peaks of 4.2 at 4.3 eV, 2.4 at 5.7 eV and 2.1 at 7.0 eV.", "The remaining notes are on the crystal's structure and ground state.", "Its volume ends 7% smaller than in the measured structure from which it began. The calculation leaves out thermal and zero-point expansion."]}, "run_times": {"this_property": ["HSE06 single point with band energies (52 atoms, 16 k-points, bands at 6 k-points): 23 s on 16 vCPUs (AMD EPYC).", "r²SCAN+rVV10 single point with independent-particle optics (52 atoms, 40 k-points, 20-point k-mesh for the optics, 191 bands, k·p interpolation between the k-points): 55 s on 16 vCPUs (Intel Xeon).", "r²SCAN+rVV10 single point with independent-particle optics (52 atoms, 40 k-points, 1 k-point for the optics, 72 empty bands): 13 s on 16 vCPUs (AMD EPYC).", "Together these used 24 vCPU-minutes."]}}